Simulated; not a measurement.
{"formula": "CeEuCo4Si4", "space_group": "P4/mmm", "property": "magnetic ground state among collinear orders", "method": {"name": "r²SCAN", "program": "dft", "known_error": "On compounds of Ce, Yb and the actinides in our tests, it told rightly whether a magnet has a net moment or is an antiferromagnet in 29 of 41, and gave moments to 30 of 43 that have no magnetic order. Its competing phases and elements may have used any of our builds. Put on one zero, their energies agreed within 0.13 meV per atom in nine of ten, but about one magnetic run in fifty ended in another state."}, "notes": ["The moments are spins alone, and a site's is that within a sphere whose radius is about 0.4 of its atom's shortest bond.", "Moments that are too large can reverse the polarisation's sign, as they do in iron.", "In our tests r²SCAN made most magnetic metals' net moments too large, a few by over half. A weak moment can be several times too large, and even a large one may not be real.", "The moment on Ce is the spin alone, without the orbital moment, which opposes the spin and is usually larger."], "caution": "Some of these results are doubtful; see the notes after them.", "values": {"magnetic_order": "ferrimagnetic", "kind_of_order_is_decided_in_this_method": false, "net_moment_μB_per_formula_unit": 5.66, "magnetisation_T": 0.43, "site_moments_μB": {"Ce": 0.68, "Eu": 6.65, "Co": -0.62}, "spin_polarisation_at_fermi_level_percent": -50, "list_of_orders": [{"order": "the ground state's order (spins opposed in none of the Co–Co pairs at 2.82 Å, none at 4.76 Å, none at 4.89 Å and all of the Ce–Co pairs at 3.10 Å)", "energy_meV_per_magnetic_atom": 0}, {"order": "spins opposed in none of the Co–Co pairs at 2.82 Å, all at 4.76 Å, none at 4.89 Å and half of the Ce–Co pairs at 3.10 Å", "energy_meV_per_magnetic_atom": 6.0}, {"order": "spins opposed in none of the Co–Co pairs at 2.82 Å, all at 4.76 Å, all at 4.89 Å and half of the Ce–Co pairs at 3.10 Å", "energy_meV_per_magnetic_atom": 7.1}]}, "structure": {"cell": {"a": 3.986, "c": 9.65}, "sites": [["Ce", "1a", 0, 0, 0], ["Eu", "1d", 0.5, 0.5, 0.5], ["Co", "4i", 0, 0.5, 0.2465], ["Si", "2g", 0, 0, 0.3603], ["Si", "2h", 0.5, 0.5, 0.1347]], "relaxed_in": "r²SCAN", "starting_structure": "a calculated one, made by putting other elements into a structure from the Materials Project or the Crystallography Open Database and relaxing it with the learned potential PET-OMat"}, "ground_state": {"method": "r²SCAN", "program": "dft", "energy_above_hull_meV_per_atom": 8}, "notes_on_the_results": {"notes": ["By their coarse meshes of k-points, the list's energies can be several meV off.", "The polarisation is averaged over about 0.1 eV, and is negative since it favours the minority spin.", "r²SCAN leaves the 4f electron of trivalent Ce at the Fermi level, which can make an insulator a metal. A partly filled 4f shell has several states in r²SCAN, and a calculation can end in one that is up to 0.1 eV per atom above the lowest. r²SCAN puts Eu's filled 4f levels too high, which narrows the gap of a compound of divalent Eu or closes it, and its volume can be 5% too small. It also binds trivalent Eu too weakly, by about 0.6 eV for each Eu atom beyond its usual error, in our test against measurement. r²SCAN puts the magnetic metals Cr, Fe and Co too low in energy beside many of their compounds, so one that has been made can seem unstable, most of all where that element is among its competing phases.", "The magnetic order is undecided, since the lowest states are too close to rank with confidence. One of them has opposed spins and no net moment, and the values are for another. Spins are parallel out to 2.82 Å, and opposed in all of the Ce–Co pairs at 3.10 Å and in all of the Co–Eu pairs at 3.16 Å.", "No state is clearly lower than this one, of those found from 21 collinear starts. The list's distances and energies, per Ce or Eu or Co atom, are from rougher runs with fewer k-points, on the structure relaxed from parallel spins. Some spins of a parallel start turned over by themselves, so there is no relaxed parallel state to compare with. One of the rougher runs did end with its spins parallel (0.4 μB on Ce), at +13.4 on the list's scale. The list leaves out further states, from +8.2 up."]}}